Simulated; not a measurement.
{"formula": "Sr2Ru3O10", "space_group": "P-1", "property": "barrier to an ion's migration", "of": {"ion": "Sr", "charge": 2, "mechanism": "vacancy", "path": "the easiest"}, "method": {"name": "r²SCAN in a supercell, on paths from nudged elastic bands in the learned potential PET-OMat", "program": "The DFT code, with UPET 0.3.1 and ASE 3.30 for the paths", "known_error": "For doubly charged ions in magnets we have compared only two barriers with measurements, and r²SCAN+U was within the measured range for Co in CoO, and 0.4 eV above it for Ni in NiO, where half of that came from a saddle that ended in a higher electronic state."}, "notes": ["Within one search, any second potential only recalculates the energies, with no atom moved, and its figures aren't given here.", "The remaining notes are on the crystal's structure and ground state.", "r²SCAN can choose the wrong magnetic order, or give one to a crystal that really has none."], "caution": "Some of these results are doubtful; see the notes after them.", "structure": {"cell": {"a": 5.873, "b": 6.189, "c": 6.404, "alpha": 75.55, "beta": 89.76, "gamma": 62.93}, "sites": [["Sr", "2i", 0.3212, 0.3408, 0.8521], ["Ru", "1a", 0, 0, 0], ["Ru", "2i", 0.2526, 0.9963, 0.5001], ["O", "2i", 0.111, 0.7606, 0.5565], ["O", "2i", 0.1432, 0.6638, 0.0792], ["O", "2i", 0.2589, 0.9995, 0.1971], ["O", "2i", 0.2712, 0.9742, 0.8085], ["O", "2i", 0.3811, 0.2419, 0.4622]], "relaxed_in": "r²SCAN", "starting_structure": "a calculated one from the Materials Project"}, "values": {"barrier_eV": null}, "ground_state": {"method": "r²SCAN", "program": "dft", "energy_above_hull_meV_per_atom": 80, "magnetic_order": "antiferromagnetic"}, "notes_on_the_results": {"notes": ["No barrier is given, since with the charge of Sr as a simple ion, the saddle's supercell has no gap left, so either that isn't its charge or the supercell is too small.", "The search ran in the learned potential PET-OMat, in a supercell of 60 atoms that repeats every 8.7 Å, with the crystal's lattice held. The vacancy is made by removing Sr²⁺, against a uniform background charge.", "In PET-OMat the perfect supercell is slightly unstable: relaxed from small random shifts, its atoms end up to 0.36 Å from their sites, and its energy falls by 3.7 meV per atom, or 0.22 eV in all. The hops are those of the distorted supercell, with one of each kind standing for the rest.", "Energies are counted from the vacancy's lowest form, and the potential's values, in the same supercell, are in brackets. Those values and all of the potential's other figures below come from structures that the potential relaxed and DFT didn't. The hops calculated in r²SCAN are one of 4.09 Å along [−2 1 1], with its saddle at 0.97 eV (0.92); one of 4.19 Å, at 1.40 eV (1.02); one of 5.28 Å along [1 1 −2], at 1.54 eV (1.25); one of 5.23 Å along [2 −1 2], at 1.66 eV (1.32); one of 3.71 Å, at 2.43 eV (1.43).", "The potential's own energies, on structures that it relaxed and DFT didn't, give 1.02 eV in this supercell. Taken as they stand, DFT's give a path along a at 1.40 eV. That figure fails a check, so it may be far off, and doesn't count as a value.", "The potential's own figures are also in doubt, since the top of a hop that may decide the barrier changes from 1.32 to 0.81 eV between supercells of 60 and 300 atoms.", "The remaining notes are on the crystal's structure and ground state.", "The crystal's relaxation began in space group C2/m with 15 atoms in the primitive cell, and didn't keep that symmetry.", "Without a U, the gap in r²SCAN of a compound with moments on an open d shell can be several times too narrow.", "The ground state leaves out spin–orbit coupling, which is strong on Ru, and can change or remove the moments, and with them the order and any gap."]}, "run_times": {"this_property": ["The learned potential PET-OMat, relaxations and nudged elastic bands for a vacancy's hops, then single points of the smaller cell in MACE-MPA-0 (59 atoms, at least 5 paths, minima and saddles relaxed again with 299 atoms): 8.1 min on 16 vCPUs (AMD EPYC).", "The learned potential PET-OMat, finite-difference Hessian to precondition DFT's steps, 6 runs (59 atoms): 23 to 35 s each on 4 vCPUs, summing to 3.0 min.", "r²SCAN single point, 60 runs (59 atoms, 8 k-points, spin-polarised, charged cell): 29 s to 2.0 min each on 16 vCPUs, summing to 44 min.", "Together these used 14 vCPU-hours."]}}